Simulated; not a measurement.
{"formula": "YSn2", "space_group": "Cmmm", "property": "Bader charges", "method": {"name": "r²SCAN, with Bader's analysis of the density", "program": "our DFT code", "known_error": "In our tests on over 100 crystals, our DFT code's and VASP's mean charges of an element differed by 0.01 e in the median, and by about 0.3 e at most, in perchlorates, where our DFT code's match a calculation with all the electrons."}, "notes": ["Sites are numbered by element in the order of the structure's list, and are given only where an element's atoms differ by 0.05 e or more.", "A Bader charge is not an oxidation state: in a salt it's usually smaller, and in an alloy it also counts how the atoms share the space.", "Our own script averages the atoms' charges, and gives any maximum of the density on a bond between two like atoms of a non-metal or metalloid to those atoms.", "Electrons between the atoms, as in an electride, count as an atom's unless the density has a maximum there.", "The values leave out spin–orbit coupling."], "values": {"mean_charges_e": {"Y": 1.55, "Sn": -0.78}, "charges_of_unlike_sites_e": {"Sn1": -0.63, "Sn2": -0.62, "Sn3": -0.92}, "mean_basin_volumes_Å3": {"Y": 17.2, "Sn": 31.0}}, "structure": {"cell": {"a": 4.382, "b": 16.324, "c": 4.423}, "sites": [["Y", "4i", 0, 0.3555, 0], ["Sn", "2a", 0, 0, 0], ["Sn", "2c", 0.5, 0, 0.5], ["Sn", "4j", 0, 0.1884, 0.5]], "relaxed_in": "r²SCAN", "starting_structure": "a calculated one from the Alexandria database"}, "ground_state": {"method": "r²SCAN", "program": "our DFT code", "energy_above_hull_meV_per_atom": 25, "magnetic_order": "none"}, "notes_on_the_results": {"notes": ["The remaining notes are on the crystal's structure and ground state.", "The crystal lies 25 meV per atom above another structure of this formula, one from the Materials Project in space group Cmcm."]}, "run_times": {"this_property": ["Our DFT code, r²SCAN single point with Bader charges (6 atoms, 540 k-points): 32 s on 4 vCPUs (Intel Xeon)."]}}